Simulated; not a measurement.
{"material": "amorphous Zr₀.₈Ga₀.₂O₁.₉ on GaN", "family": "amorphous insulators on GaN and silicon carbide", "design": {"channel": "GaN", "host": "Zr", "guest": "Ga", "share": 0.2, "nitrogen": 0}, "what": "one periodic stack of amorphous Zr₀.₈Ga₀.₂O₁.₉ and GaN(0001), with two interfaces", "formula": "Ga128Zr32H18N120O85", "method": "Quenched from the melt with the learned potential PET-MAD, and partly relaxed in r²SCAN with the channel's inner planes held. The barriers use this stack's line-up, HSE06 edges for the channel, and dielectric-dependent PBE0 edges for the vibrating glass. The channel is two mirrored halves, whose backs are capped with hydrogen and face each other across a gap.", "check_against_measurements": {"summary": "Barriers for holes were compared with 18 photoemission values from three groups, mostly of simple oxides on GaN. A change of insulator within one group's values was 0.63 eV off, against 1.03 eV for predicting no change, but among the metal oxides alone it was hardly better than predicting no change. Barriers for electrons failed the same check (1.6 eV off, no better than no change), and oxynitrides, the interface's own dipole and the other properties are unchecked.", "properties": {"barrier for holes": {"bar": "missed, with an error in a change of 0.63 eV, where 0.5 was allowed and predicting no change gives 1.03", "least_change_taken_as_resolved": "0.65 eV"}}, "failed": {"barrier for electrons": "an error in a change of 1.63 eV, against a bar of 0.50 and 1.60 for predicting no change"}}, "known_limit": "Against 12 measured cases on GaN and SiC, ten of this method's conduction edges were within about 0.8 eV, as often high as low. MgO's was about 3 eV too low, and that of an oxide of Al and Ti 1.5 eV too high. So a change in the barrier for electrons between insulators was no better than predicting none.", "caveats": ["By our own rule, a cell is partly crystallised if its cations' strongest Bragg peak is over half a perfect crystal's. Glassy ones have 0.15 to 0.4 of it, and some lie between.", "The hybrid's gaps of these glasses can miss those of real films by about 2 eV either way. Silica's is 9.9 eV against a measured 8.9 (Afanas'ev and Stesmans, 2000), and MgO's barriers on GaN are 2.3 eV for holes and 0.1 for electrons, against a measured 1.2 and 2.8 (Supardan and colleagues, 2019)."], "against_photoemission": "This very pair wasn't compared. In the check's ZrO₂ on GaN, the insulator's conduction edge over the channel's valence edge is 0.32 eV below one group's measured value, and the barrier for holes is 0.75 eV above one group's measured value. This design may miss by another amount.", "quench_ps": 13.8, "partly_crystallised": false, "strongest_bragg_peak_of_the_cations": 0.266, "barriers_ev": {"electrons": 1.093, "holes": 1.286}, "r2scan_gap_at_one_k_point_ev": 2.326, "largest_force_left_ev_angstrom": 0.08, "structure_from_learned_potential": {"lattice_angstrom": [[9.567, 5.524, 0.0], [-9.567, 5.524, 0.0], [0.0, 0.0, 46.802]], "sites_fractional": [["Ga", 0.9988, 0.501, 0.597], ["Ga", 0.1608, 0.8341, 0.6009], ["Ga", 0.9939, 0.9954, 0.6025], ["Ga", 0.1624, 0.3343, 0.5983], ["Ga", 0.3332, 0.6658, 0.5975], ["Ga", 0.3318, 0.1658, 0.598], ["Ga", 0.4973, 0.4998, 0.5989], ["Ga", 0.665, 0.8346, 0.5999], ["Ga", 0.493, 0.9939, 0.6006], ["Ga", 0.6651, 0.3338, 0.5996], ["Ga", 0.8264, 0.667, 0.5995], ["Ga", 0.829, 0.1645, 0.5977], ["N", 0.1663, 0.6703, 0.586], ["N", 0.3292, 0.9976, 0.5858], ["N", 0.1606, 0.1636, 0.5871], ["N", 0.3304, 0.4975, 0.5846], ["N", 0.4994, 0.8335, 0.5854], ["N", 0.4991, 0.3329, 0.5855], ["N", 0.6609, 0.6676, 0.5855], ["N", 0.8322, 0.999, 0.586], ["N", 0.6597, 0.1626, 0.5863], ["N", 0.8313, 0.5022, 0.5855], ["N", 0.9954, 0.8329, 0.5863], ["N", 0.996, 0.3315, 0.5846], ["Ga", 0.1669, 0.6681, 0.544], ["Ga", 0.3329, 0.9991, 0.5443], ["Ga", 0.165, 0.1654, 0.5446], ["Ga", 0.3334, 0.4996, 0.5435], ["Ga", 0.5007, 0.834, 0.544], ["Ga", 0.5002, 0.3334, 0.5439], ["Ga", 0.666, 0.6671, 0.544], ["Ga", 0.8337, 0.9993, 0.5443], ["Ga", 0.6651, 0.1658, 0.5443], ["Ga", 0.8327, 0.5006, 0.544], ["Ga", 0.9996, 0.8337, 0.5447], ["Ga", 0.9997, 0.3329, 0.5433], ["N", 0.0, 0.5, 0.5303], ["N", 0.1667, 0.8333, 0.5303], ["N", 0.0, 0.0, 0.5303], ["N", 0.1667, 0.3333, 0.5303], ["N", 0.3333, 0.6667, 0.5303], ["N", 0.3333, 0.1667, 0.5303], ["N", 0.5, 0.5, 0.5303], ["N", 0.6667, 0.8333, 0.5303], ["N", 0.5, 0.0, 0.5303], ["N", 0.6667, 0.3333, 0.5303], ["N", 0.8333, 0.6667, 0.5303], ["N", 0.8333, 0.1667, 0.5303], ["Ga", 0.0, 0.5, 0.4885], ["Ga", 0.1667, 0.8333, 0.4885], ["Ga", 0.0, 0.0, 0.4885], ["Ga", 0.1667, 0.3333, 0.4885], ["Ga", 0.3333, 0.6667, 0.4885], ["Ga", 0.3333, 0.1667, 0.4885], ["Ga", 0.5, 0.5, 0.4885], ["Ga", 0.6667, 0.8333, 0.4885], ["Ga", 0.5, 0.0, 0.4885], ["Ga", 0.6667, 0.3333, 0.4885], ["Ga", 0.8333, 0.6667, 0.4885], ["Ga", 0.8333, 0.1667, 0.4885], ["N", 0.1667, 0.6667, 0.4748], ["N", 0.3333, 1.0, 0.4748], ["N", 0.1667, 0.1667, 0.4748], ["N", 0.3333, 0.5, 0.4748], ["N", 0.5, 0.8333, 0.4748], ["N", 0.5, 0.3333, 0.4748], ["N", 0.6667, 0.6667, 0.4748], ["N", 0.8333, 1.0, 0.4748], ["N", 0.6667, 0.1667, 0.4748], ["N", 0.8333, 0.5, 0.4748], ["N", 0.0, 0.8333, 0.4748], ["N", 1.0, 0.3333, 0.4748], ["Ga", 0.1667, 0.6667, 0.433], ["Ga", 0.3333, 1.0, 0.433], ["Ga", 0.1667, 0.1667, 0.433], ["Ga", 0.3333, 0.5, 0.433], ["Ga", 0.5, 0.8333, 0.433], ["Ga", 0.5, 0.3333, 0.433], ["Ga", 0.6667, 0.6667, 0.433], ["Ga", 0.8333, 1.0, 0.433], ["Ga", 0.6667, 0.1667, 0.433], ["Ga", 0.8333, 0.5, 0.433], ["Ga", 0.0, 0.8333, 0.433], ["Ga", 1.0, 0.3333, 0.433], ["N", 0.0, 0.5, 0.4193], ["N", 0.1667, 0.8333, 0.4193], ["N", 0.0, 0.0, 0.4193], ["N", 0.1667, 0.3333, 0.4193], ["N", 0.3333, 0.6667, 0.4193], ["N", 0.3333, 0.1667, 0.4193], ["N", 0.5, 0.5, 0.4193], ["N", 0.6667, 0.8333, 0.4193], ["N", 0.5, 0.0, 0.4193], ["N", 0.6667, 0.3333, 0.4193], ["N", 0.8333, 0.6667, 0.4193], ["N", 0.8333, 0.1667, 0.4193], ["Ga", 0.0, 0.5, 0.3775], ["Ga", 0.1667, 0.8333, 0.3775], ["Ga", 0.0, 0.0, 0.3775], ["Ga", 0.1667, 0.3333, 0.3775], ["Ga", 0.3333, 0.6667, 0.3775], ["Ga", 0.3333, 0.1667, 0.3775], ["Ga", 0.5, 0.5, 0.3775], ["Ga", 0.6667, 0.8333, 0.3775], ["Ga", 0.5, 0.0, 0.3775], ["Ga", 0.6667, 0.3333, 0.3775], ["Ga", 0.8333, 0.6667, 0.3775], ["Ga", 0.8333, 0.1667, 0.3775], ["N", 0.1667, 0.6667, 0.3638], ["N", 0.3333, 1.0, 0.3638], ["N", 0.1667, 0.1667, 0.3638], ["N", 0.3333, 0.5, 0.3638], ["N", 0.5, 0.8333, 0.3638], ["N", 0.5, 0.3333, 0.3638], ["N", 0.6667, 0.6667, 0.3638], ["N", 0.8333, 1.0, 0.3638], ["N", 0.6667, 0.1667, 0.3638], ["N", 0.8333, 0.5, 0.3638], ["N", 0.0, 0.8333, 0.3638], ["N", 1.0, 0.3333, 0.3638], ["H", 0.3333, 1.0, 0.3421], ["H", 0.1667, 0.1667, 0.3421], ["H", 0.3333, 0.5, 0.3421], ["H", 0.5, 0.8333, 0.3421], ["H", 0.6667, 0.6667, 0.3421], ["H", 0.6667, 0.1667, 0.3421], ["H", 0.8333, 0.5, 0.3421], ["H", 0.0, 0.8333, 0.3421], ["H", 1.0, 0.3333, 0.3421], ["Ga", 0.0095, 0.5056, 0.9996], ["Ga", 0.1747, 0.8345, 0.9992], ["Ga", 0.0072, 0.0027, 0.0013], ["Ga", 0.1701, 0.3318, 0.0], ["Ga", 0.34, 0.6638, 0.0005], ["Ga", 0.3386, 0.1662, 0.999], ["Ga", 0.502, 0.5012, 0.0006], ["Ga", 0.674, 0.837, 0.9982], ["Ga", 0.5039, 0.9963, 0.0003], ["Ga", 0.6689, 0.335, 0.001], ["Ga", 0.8363, 0.6665, 0.9997], ["Ga", 0.8341, 0.1664, 0.0004], ["N", 0.1733, 0.6677, 0.0136], ["N", 0.3385, 0.9997, 0.0138], ["N", 0.1738, 0.1681, 0.0139], ["N", 0.3355, 0.4973, 0.0147], ["N", 0.5062, 0.8313, 0.0135], ["N", 0.5028, 0.3346, 0.0137], ["N", 0.6707, 0.6693, 0.0132], ["N", 0.8382, 0.0029, 0.0138], ["N", 0.6672, 0.1668, 0.0138], ["N", 0.8403, 0.5023, 0.0133], ["N", 0.0053, 0.8312, 0.0132], ["N", 0.0025, 0.3346, 0.0127], ["Ga", 0.1676, 0.6671, 0.0553], ["Ga", 0.3339, 1.0, 0.0552], ["Ga", 0.1682, 0.1672, 0.0554], ["Ga", 0.3336, 0.4996, 0.0558], ["Ga", 0.5011, 0.8329, 0.0552], ["Ga", 0.4998, 0.3332, 0.0553], ["Ga", 0.6672, 0.6675, 0.0551], ["Ga", 0.8335, 0.0, 0.0554], ["Ga", 0.6664, 0.1665, 0.0555], ["Ga", 0.8347, 0.5007, 0.0553], ["Ga", 0.001, 0.8326, 0.0551], ["Ga", 0.0005, 0.3337, 0.0551], ["N", 0.0, 0.5, 0.0692], ["N", 0.1667, 0.8333, 0.0692], ["N", 0.0, 0.0, 0.0692], ["N", 0.1667, 0.3333, 0.0692], ["N", 0.3333, 0.6667, 0.0692], ["N", 0.3333, 0.1667, 0.0692], ["N", 0.5, 0.5, 0.0692], ["N", 0.6667, 0.8333, 0.0692], ["N", 0.5, 0.0, 0.0692], ["N", 0.6667, 0.3333, 0.0692], ["N", 0.8333, 0.6667, 0.0692], ["N", 0.8333, 0.1667, 0.0692], ["Ga", 0.0, 0.5, 0.111], ["Ga", 0.1667, 0.8333, 0.111], ["Ga", 0.0, 0.0, 0.111], ["Ga", 0.1667, 0.3333, 0.111], ["Ga", 0.3333, 0.6667, 0.111], ["Ga", 0.3333, 0.1667, 0.111], ["Ga", 0.5, 0.5, 0.111], ["Ga", 0.6667, 0.8333, 0.111], ["Ga", 0.5, 0.0, 0.111], ["Ga", 0.6667, 0.3333, 0.111], ["Ga", 0.8333, 0.6667, 0.111], ["Ga", 0.8333, 0.1667, 0.111], ["N", 0.1667, 0.6667, 0.1247], ["N", 0.3333, 1.0, 0.1247], ["N", 0.1667, 0.1667, 0.1247], ["N", 0.3333, 0.5, 0.1247], ["N", 0.5, 0.8333, 0.1247], ["N", 0.5, 0.3333, 0.1247], ["N", 0.6667, 0.6667, 0.1247], ["N", 0.8333, 1.0, 0.1247], ["N", 0.6667, 0.1667, 0.1247], ["N", 0.8333, 0.5, 0.1247], ["N", 0.0, 0.8333, 0.1247], ["N", 1.0, 0.3333, 0.1247], ["Ga", 0.1667, 0.6667, 0.1665], ["Ga", 0.3333, 1.0, 0.1665], ["Ga", 0.1667, 0.1667, 0.1665], ["Ga", 0.3333, 0.5, 0.1665], ["Ga", 0.5, 0.8333, 0.1665], ["Ga", 0.5, 0.3333, 0.1665], ["Ga", 0.6667, 0.6667, 0.1665], ["Ga", 0.8333, 1.0, 0.1665], ["Ga", 0.6667, 0.1667, 0.1665], ["Ga", 0.8333, 0.5, 0.1665], ["Ga", 0.0, 0.8333, 0.1665], ["Ga", 1.0, 0.3333, 0.1665], ["N", 0.0, 0.5, 0.1802], ["N", 0.1667, 0.8333, 0.1802], ["N", 0.0, 0.0, 0.1802], ["N", 0.1667, 0.3333, 0.1802], ["N", 0.3333, 0.6667, 0.1802], ["N", 0.3333, 0.1667, 0.1802], ["N", 0.5, 0.5, 0.1802], ["N", 0.6667, 0.8333, 0.1802], ["N", 0.5, 0.0, 0.1802], ["N", 0.6667, 0.3333, 0.1802], ["N", 0.8333, 0.6667, 0.1802], ["N", 0.8333, 0.1667, 0.1802], ["Ga", 0.0, 0.5, 0.222], ["Ga", 0.1667, 0.8333, 0.222], ["Ga", 0.0, 0.0, 0.222], ["Ga", 0.1667, 0.3333, 0.222], ["Ga", 0.3333, 0.6667, 0.222], ["Ga", 0.3333, 0.1667, 0.222], ["Ga", 0.5, 0.5, 0.222], ["Ga", 0.6667, 0.8333, 0.222], ["Ga", 0.5, 0.0, 0.222], ["Ga", 0.6667, 0.3333, 0.222], ["Ga", 0.8333, 0.6667, 0.222], ["Ga", 0.8333, 0.1667, 0.222], ["N", 0.1667, 0.6667, 0.2356], ["N", 0.3333, 1.0, 0.2356], ["N", 0.1667, 0.1667, 0.2356], ["N", 0.3333, 0.5, 0.2356], ["N", 0.5, 0.8333, 0.2356], ["N", 0.5, 0.3333, 0.2356], ["N", 0.6667, 0.6667, 0.2356], ["N", 0.8333, 1.0, 0.2356], ["N", 0.6667, 0.1667, 0.2356], ["N", 0.8333, 0.5, 0.2356], ["N", 0.0, 0.8333, 0.2356], ["N", 1.0, 0.3333, 0.2356], ["H", 0.3333, 1.0, 0.2574], ["H", 0.1667, 0.1667, 0.2574], ["H", 0.3333, 0.5, 0.2574], ["H", 0.5, 0.8333, 0.2574], ["H", 0.6667, 0.6667, 0.2574], ["H", 0.6667, 0.1667, 0.2574], ["H", 0.8333, 0.5, 0.2574], ["H", 0.0, 0.8333, 0.2574], ["H", 1.0, 0.3333, 0.2574], ["Zr", 0.9431, 0.7939, 0.6722], ["O", 0.8233, 0.9711, 0.9091], ["Zr", 0.6538, 0.5031, 0.9342], ["O", 0.7029, 0.6513, 0.8459], ["Zr", 0.8302, 0.0182, 0.667], ["O", 0.5036, 0.3619, 0.7393], ["O", 0.8729, 0.606, 0.8118], ["Ga", 0.2778, 0.9401, 0.793], ["O", 0.2118, 0.8321, 0.9602], ["O", 0.9932, 0.3104, 0.7469], ["O", 0.9608, 0.9785, 0.6423], ["O", 0.3221, 0.6163, 0.7479], ["Zr", 0.8746, 0.8539, 0.938], ["Zr", 0.3822, 0.0185, 0.9363], ["Zr", 0.2125, 0.7651, 0.721], ["Zr", 0.6766, 0.78, 0.8779], ["Zr", 0.7119, 0.2536, 0.88], ["O", 0.34, 0.0882, 0.8975], ["Zr", 0.0556, 0.6054, 0.8381], ["O", 0.7972, 0.4365, 0.7596], ["O", 0.3343, 0.0249, 0.8356], ["O", 0.0149, 0.7629, 0.8592], ["O", 0.1925, 0.2687, 0.9015], ["O", 0.8036, 0.681, 0.6378], ["O", 0.0104, 0.9905, 0.9629], ["O", 0.8583, 0.8943, 0.6964], ["O", 0.4498, 0.9531, 0.6396], ["O", 0.3604, 0.3525, 0.8434], ["O", 0.1524, 0.4914, 0.8471], ["O", 0.1935, 0.8358, 0.7595], ["O", 0.2794, 0.8321, 0.909], ["O", 0.2519, 0.7568, 0.8573], ["Zr", 0.4334, 0.503, 0.7223], ["O", 0.7657, 0.4306, 0.911], ["Zr", 0.9927, 0.6593, 0.7739], ["O", 0.5361, 0.6613, 0.6864], ["O", 0.4665, 0.4259, 0.9106], ["O", 0.4242, 0.8759, 0.7332], ["Zr", 0.4902, 0.802, 0.6661], ["O", 0.6922, 0.3681, 0.9618], ["Ga", 0.3176, 0.9963, 0.6548], ["O", 0.012, 0.4859, 0.6361], ["O", 0.4537, 0.6488, 0.8012], ["Zr", 0.2086, 0.9093, 0.8728], ["O", 0.4923, 0.4819, 0.638], ["O", 0.3485, 0.1383, 0.7855], ["O", 0.6203, 0.2541, 0.8116], ["O", 0.5732, 0.3241, 0.8671], ["O", 0.8324, 0.1682, 0.6377], ["O", 0.3999, 0.0738, 0.6895], ["Zr", 0.8513, 0.3562, 0.9397], ["Zr", 0.2307, 0.1748, 0.8145], ["O", 0.3615, 0.1479, 0.9607], ["Zr", 0.8248, 0.8578, 0.7449], ["O", 0.587, 0.1246, 0.9156], ["O", 0.7849, 0.6177, 0.6884], ["O", 0.7314, 0.3121, 0.6961], ["Ga", 0.5187, 0.0706, 0.8266], ["Zr", 0.677, 0.0104, 0.9314], ["O", 0.3315, 0.636, 0.9615], ["O", 0.0256, 0.5222, 0.9574], ["O", 0.4586, 0.6569, 0.8644], ["O", 0.9009, 0.7344, 0.7488], ["Zr", 0.3051, 0.3079, 0.6614], ["Ga", 0.6116, 0.6346, 0.7893], ["O", 0.004, 0.4683, 0.6891], ["O", 0.0588, 0.581, 0.7394], ["O", 0.1052, 0.7985, 0.8086], ["Zr", 0.8441, 0.3345, 0.6592], ["O", 0.1778, 0.3554, 0.638], ["Zr", 0.8917, 0.3942, 0.7272], ["O", 0.2655, 0.4395, 0.69], ["Zr", 0.6935, 0.4644, 0.8359], ["Ga", 0.3622, 0.7334, 0.8875], ["O", 0.778, 0.7993, 0.7916], ["Zr", 0.0211, 0.0795, 0.8881], ["Zr", 0.1654, 0.4505, 0.7694], ["O", 0.3324, 0.1608, 0.6379], ["O", 0.3434, 0.6557, 0.6367], ["Zr", 0.4795, 0.7953, 0.7676], ["O", 0.6977, 0.3438, 0.6381], ["O", 0.0515, 0.0116, 0.8077], ["O", 0.8555, 0.2401, 0.9056], ["O", 0.7085, 0.8696, 0.9588], ["O", 0.6737, 0.9366, 0.7511], ["O", 0.0929, 0.5526, 0.7958], ["O", 0.6367, 0.0874, 0.8546], ["Zr", 0.3154, 0.4581, 0.9351], ["O", 0.4859, 0.3976, 0.6876], ["O", 0.5895, 0.4642, 0.7968], ["Zr", 0.3641, 0.2682, 0.8825], ["O", 0.8626, 0.9245, 0.8571], ["O", 0.5526, 0.8487, 0.9011], ["O", 0.2951, 0.7117, 0.6862], ["O", 0.6599, 0.8603, 0.6396], ["O", 0.0429, 0.9348, 0.9059], ["O", 0.1473, 0.8567, 0.6403], ["Zr", 0.5316, 0.2545, 0.7055], ["Zr", 0.3284, 0.515, 0.835], ["O", 0.5986, 0.1713, 0.7403], ["O", 0.7194, 0.6843, 0.9086], ["O", 0.8103, 0.1757, 0.9609], ["O", 0.6382, 0.9796, 0.6889], ["O", 0.9904, 0.0421, 0.745], ["O", 0.2138, 0.352, 0.8003], ["O", 0.1775, 0.3334, 0.9609], ["O", 0.5811, 0.6611, 0.7499], ["O", 0.2521, 0.3547, 0.7418], ["O", 0.9263, 0.1933, 0.6921], ["Ga", 0.6036, 0.0166, 0.7255], ["O", 0.4976, 0.5019, 0.9609], ["Zr", 0.9182, 0.8223, 0.8265], ["Zr", 0.5873, 0.3035, 0.7727], ["Zr", 0.181, 0.5248, 0.6641], ["O", 0.4503, 0.9329, 0.7955], ["O", 0.2486, 0.5791, 0.9115], ["O", 0.8148, 0.6654, 0.9593], ["Zr", 0.0809, 0.2028, 0.7195], ["Ga", 0.2075, 0.6765, 0.9422], ["O", 0.1669, 0.0958, 0.8586], ["Ga", 0.6353, 0.5804, 0.6649], ["O", 0.8525, 0.4363, 0.8527], ["O", 0.1017, 0.8154, 0.6966], ["O", 0.1847, 0.1634, 0.6896], ["O", 0.5138, 0.9745, 0.9606]]}, "structure_after_r2scan": {"lattice_angstrom": [[9.567, 5.524, 0.0], [-9.567, 5.524, 0.0], [0.0, 0.0, 46.802]], "sites_fractional": [["Ga", 0.9985, 0.501, 0.5971], ["Ga", 0.1582, 0.8317, 0.5998], ["Ga", 0.9931, 0.9952, 0.6022], ["Ga", 0.1623, 0.3333, 0.5987], ["Ga", 0.3329, 0.6656, 0.5978], ["Ga", 0.3302, 0.1625, 0.5994], ["Ga", 0.4953, 0.499, 0.5981], ["Ga", 0.664, 0.8344, 0.6002], ["Ga", 0.4906, 0.9921, 0.6014], ["Ga", 0.6631, 0.3348, 0.599], ["Ga", 0.8243, 0.6665, 0.5987], ["Ga", 0.8279, 0.1656, 0.5993], ["N", 0.1661, 0.6691, 0.5857], ["N", 0.3282, 0.9969, 0.586], ["N", 0.1614, 0.1628, 0.5874], ["N", 0.3287, 0.4973, 0.5846], ["N", 0.4985, 0.8335, 0.5855], ["N", 0.4952, 0.3303, 0.5856], ["N", 0.6586, 0.6671, 0.585], ["N", 0.8315, 0.0006, 0.5865], ["N", 0.6586, 0.1626, 0.587], ["N", 0.8308, 0.5021, 0.5853], ["N", 0.9932, 0.8326, 0.5858], ["N", 0.9951, 0.3305, 0.5851], ["Ga", 0.1671, 0.6678, 0.5439], ["Ga", 0.3332, 0.9996, 0.5444], ["Ga", 0.1655, 0.1655, 0.5448], ["Ga", 0.333, 0.4997, 0.5435], ["Ga", 0.5005, 0.834, 0.5441], ["Ga", 0.4993, 0.3327, 0.544], ["Ga", 0.6656, 0.6672, 0.5438], ["Ga", 0.8336, 0.9999, 0.5446], ["Ga", 0.665, 0.1655, 0.5447], ["Ga", 0.8329, 0.5007, 0.5438], ["Ga", 0.9993, 0.8338, 0.5443], ["Ga", 0.9994, 0.3325, 0.5437], ["N", 0.0, 0.5, 0.5303], ["N", 0.1667, 0.8333, 0.5303], ["N", 0.0, 0.0, 0.5303], ["N", 0.1667, 0.3333, 0.5303], ["N", 0.3333, 0.6667, 0.5303], ["N", 0.3333, 0.1667, 0.5303], ["N", 0.5, 0.5, 0.5303], ["N", 0.6667, 0.8333, 0.5303], ["N", 0.5, 0.0, 0.5303], ["N", 0.6667, 0.3333, 0.5303], ["N", 0.8333, 0.6667, 0.5303], ["N", 0.8333, 0.1667, 0.5303], ["Ga", 0.0, 0.5, 0.4885], ["Ga", 0.1667, 0.8333, 0.4885], ["Ga", 0.0, 0.0, 0.4885], ["Ga", 0.1667, 0.3333, 0.4885], ["Ga", 0.3333, 0.6667, 0.4885], ["Ga", 0.3333, 0.1667, 0.4885], ["Ga", 0.5, 0.5, 0.4885], ["Ga", 0.6667, 0.8333, 0.4885], ["Ga", 0.5, 0.0, 0.4885], ["Ga", 0.6667, 0.3333, 0.4885], ["Ga", 0.8333, 0.6667, 0.4885], ["Ga", 0.8333, 0.1667, 0.4885], ["N", 0.1667, 0.6667, 0.4748], ["N", 0.3333, 1.0, 0.4748], ["N", 0.1667, 0.1667, 0.4748], ["N", 0.3333, 0.5, 0.4748], ["N", 0.5, 0.8333, 0.4748], ["N", 0.5, 0.3333, 0.4748], ["N", 0.6667, 0.6667, 0.4748], ["N", 0.8333, 1.0, 0.4748], ["N", 0.6667, 0.1667, 0.4748], ["N", 0.8333, 0.5, 0.4748], ["N", 0.0, 0.8333, 0.4748], ["N", 1.0, 0.3333, 0.4748], ["Ga", 0.1667, 0.6667, 0.433], ["Ga", 0.3333, 1.0, 0.433], ["Ga", 0.1667, 0.1667, 0.433], ["Ga", 0.3333, 0.5, 0.433], ["Ga", 0.5, 0.8333, 0.433], ["Ga", 0.5, 0.3333, 0.433], ["Ga", 0.6667, 0.6667, 0.433], ["Ga", 0.8333, 1.0, 0.433], ["Ga", 0.6667, 0.1667, 0.433], ["Ga", 0.8333, 0.5, 0.433], ["Ga", 0.0, 0.8333, 0.433], ["Ga", 1.0, 0.3333, 0.433], ["N", 0.0, 0.5, 0.4193], ["N", 0.1667, 0.8333, 0.4193], ["N", 0.0, 0.0, 0.4193], ["N", 0.1667, 0.3333, 0.4193], ["N", 0.3333, 0.6667, 0.4193], ["N", 0.3333, 0.1667, 0.4193], ["N", 0.5, 0.5, 0.4193], ["N", 0.6667, 0.8333, 0.4193], ["N", 0.5, 0.0, 0.4193], ["N", 0.6667, 0.3333, 0.4193], ["N", 0.8333, 0.6667, 0.4193], ["N", 0.8333, 0.1667, 0.4193], ["Ga", 0.0, 0.5, 0.3775], ["Ga", 0.1667, 0.8333, 0.3775], ["Ga", 0.0, 0.0, 0.3775], ["Ga", 0.1667, 0.3333, 0.3775], ["Ga", 0.3333, 0.6667, 0.3775], ["Ga", 0.3333, 0.1667, 0.3775], ["Ga", 0.5, 0.5, 0.3775], ["Ga", 0.6667, 0.8333, 0.3775], ["Ga", 0.5, 0.0, 0.3775], ["Ga", 0.6667, 0.3333, 0.3775], ["Ga", 0.8333, 0.6667, 0.3775], ["Ga", 0.8333, 0.1667, 0.3775], ["N", 0.1667, 0.6667, 0.3638], ["N", 0.3333, 1.0, 0.3638], ["N", 0.1667, 0.1667, 0.3638], ["N", 0.3333, 0.5, 0.3638], ["N", 0.5, 0.8333, 0.3638], ["N", 0.5, 0.3333, 0.3638], ["N", 0.6667, 0.6667, 0.3638], ["N", 0.8333, 1.0, 0.3638], ["N", 0.6667, 0.1667, 0.3638], ["N", 0.8333, 0.5, 0.3638], ["N", 0.0, 0.8333, 0.3638], ["N", 1.0, 0.3333, 0.3638], ["H", 0.3333, 1.0, 0.3421], ["H", 0.1667, 0.1667, 0.3421], ["H", 0.3333, 0.5, 0.3421], ["H", 0.5, 0.8333, 0.3421], ["H", 0.6667, 0.6667, 0.3421], ["H", 0.6667, 0.1667, 0.3421], ["H", 0.8333, 0.5, 0.3421], ["H", 0.0, 0.8333, 0.3421], ["H", 1.0, 0.3333, 0.3421], ["Ga", 0.0094, 0.5068, 0.9997], ["Ga", 0.1749, 0.8357, 0.9994], ["Ga", 0.007, 0.0033, 0.0017], ["Ga", 0.1707, 0.333, 0.0003], ["Ga", 0.3396, 0.6644, 0.0005], ["Ga", 0.3387, 0.1669, 0.9994], ["Ga", 0.5017, 0.5019, 0.0007], ["Ga", 0.6741, 0.8375, 0.9988], ["Ga", 0.5034, 0.9971, 0.0006], ["Ga", 0.6691, 0.3363, 0.0007], ["Ga", 0.8366, 0.6677, 0.9999], ["Ga", 0.8348, 0.1679, 0.9999], ["N", 0.1735, 0.6687, 0.0138], ["N", 0.3388, 0.0006, 0.0141], ["N", 0.174, 0.1688, 0.014], ["N", 0.3358, 0.4985, 0.0148], ["N", 0.506, 0.8321, 0.0136], ["N", 0.5031, 0.3356, 0.0138], ["N", 0.6709, 0.6698, 0.0134], ["N", 0.8384, 0.0044, 0.0139], ["N", 0.6679, 0.168, 0.0136], ["N", 0.8405, 0.5033, 0.0134], ["N", 0.0055, 0.8322, 0.0134], ["N", 0.0028, 0.3358, 0.0127], ["Ga", 0.1675, 0.6671, 0.0553], ["Ga", 0.3339, 0.0001, 0.0554], ["Ga", 0.1683, 0.1674, 0.0555], ["Ga", 0.3336, 0.4998, 0.0558], ["Ga", 0.5009, 0.833, 0.0553], ["Ga", 0.4999, 0.3334, 0.0553], ["Ga", 0.6671, 0.6675, 0.0551], ["Ga", 0.8335, 0.0005, 0.0554], ["Ga", 0.6665, 0.1668, 0.0553], ["Ga", 0.8347, 0.5009, 0.0553], ["Ga", 0.0009, 0.8326, 0.0552], ["Ga", 0.0004, 0.3338, 0.055], ["N", 0.0, 0.5, 0.0692], ["N", 0.1667, 0.8333, 0.0692], ["N", 0.0, 0.0, 0.0692], ["N", 0.1667, 0.3333, 0.0692], ["N", 0.3333, 0.6667, 0.0692], ["N", 0.3333, 0.1667, 0.0692], ["N", 0.5, 0.5, 0.0692], ["N", 0.6667, 0.8333, 0.0692], ["N", 0.5, 0.0, 0.0692], ["N", 0.6667, 0.3333, 0.0692], ["N", 0.8333, 0.6667, 0.0692], ["N", 0.8333, 0.1667, 0.0692], ["Ga", 0.0, 0.5, 0.111], ["Ga", 0.1667, 0.8333, 0.111], ["Ga", 0.0, 0.0, 0.111], ["Ga", 0.1667, 0.3333, 0.111], ["Ga", 0.3333, 0.6667, 0.111], ["Ga", 0.3333, 0.1667, 0.111], ["Ga", 0.5, 0.5, 0.111], ["Ga", 0.6667, 0.8333, 0.111], ["Ga", 0.5, 0.0, 0.111], ["Ga", 0.6667, 0.3333, 0.111], ["Ga", 0.8333, 0.6667, 0.111], ["Ga", 0.8333, 0.1667, 0.111], ["N", 0.1667, 0.6667, 0.1247], ["N", 0.3333, 1.0, 0.1247], ["N", 0.1667, 0.1667, 0.1247], ["N", 0.3333, 0.5, 0.1247], ["N", 0.5, 0.8333, 0.1247], ["N", 0.5, 0.3333, 0.1247], ["N", 0.6667, 0.6667, 0.1247], ["N", 0.8333, 1.0, 0.1247], ["N", 0.6667, 0.1667, 0.1247], ["N", 0.8333, 0.5, 0.1247], ["N", 0.0, 0.8333, 0.1247], ["N", 1.0, 0.3333, 0.1247], ["Ga", 0.1667, 0.6667, 0.1665], ["Ga", 0.3333, 1.0, 0.1665], ["Ga", 0.1667, 0.1667, 0.1665], ["Ga", 0.3333, 0.5, 0.1665], ["Ga", 0.5, 0.8333, 0.1665], ["Ga", 0.5, 0.3333, 0.1665], ["Ga", 0.6667, 0.6667, 0.1665], ["Ga", 0.8333, 1.0, 0.1665], ["Ga", 0.6667, 0.1667, 0.1665], ["Ga", 0.8333, 0.5, 0.1665], ["Ga", 0.0, 0.8333, 0.1665], ["Ga", 1.0, 0.3333, 0.1665], ["N", 0.0, 0.5, 0.1802], ["N", 0.1667, 0.8333, 0.1802], ["N", 0.0, 0.0, 0.1802], ["N", 0.1667, 0.3333, 0.1802], ["N", 0.3333, 0.6667, 0.1802], ["N", 0.3333, 0.1667, 0.1802], ["N", 0.5, 0.5, 0.1802], ["N", 0.6667, 0.8333, 0.1802], ["N", 0.5, 0.0, 0.1802], ["N", 0.6667, 0.3333, 0.1802], ["N", 0.8333, 0.6667, 0.1802], ["N", 0.8333, 0.1667, 0.1802], ["Ga", 0.0, 0.5, 0.222], ["Ga", 0.1667, 0.8333, 0.222], ["Ga", 0.0, 0.0, 0.222], ["Ga", 0.1667, 0.3333, 0.222], ["Ga", 0.3333, 0.6667, 0.222], ["Ga", 0.3333, 0.1667, 0.222], ["Ga", 0.5, 0.5, 0.222], ["Ga", 0.6667, 0.8333, 0.222], ["Ga", 0.5, 0.0, 0.222], ["Ga", 0.6667, 0.3333, 0.222], ["Ga", 0.8333, 0.6667, 0.222], ["Ga", 0.8333, 0.1667, 0.222], ["N", 0.1667, 0.6667, 0.2356], ["N", 0.3333, 1.0, 0.2356], ["N", 0.1667, 0.1667, 0.2356], ["N", 0.3333, 0.5, 0.2356], ["N", 0.5, 0.8333, 0.2356], ["N", 0.5, 0.3333, 0.2356], ["N", 0.6667, 0.6667, 0.2356], ["N", 0.8333, 1.0, 0.2356], ["N", 0.6667, 0.1667, 0.2356], ["N", 0.8333, 0.5, 0.2356], ["N", 0.0, 0.8333, 0.2356], ["N", 1.0, 0.3333, 0.2356], ["H", 0.3333, 1.0, 0.2574], ["H", 0.1667, 0.1667, 0.2574], ["H", 0.3333, 0.5, 0.2574], ["H", 0.5, 0.8333, 0.2574], ["H", 0.6667, 0.6667, 0.2574], ["H", 0.6667, 0.1667, 0.2574], ["H", 0.8333, 0.5, 0.2574], ["H", 0.0, 0.8333, 0.2574], ["H", 1.0, 0.3333, 0.2574], ["Zr", 0.9491, 0.8009, 0.67], ["O", 0.8262, 0.981, 0.9106], ["Zr", 0.6547, 0.507, 0.9344], ["O", 0.6956, 0.655, 0.8471], ["Zr", 0.8388, 0.0267, 0.6677], ["O", 0.4971, 0.3591, 0.7385], ["O", 0.8768, 0.6386, 0.8103], ["Ga", 0.2889, 0.9484, 0.7893], ["O", 0.2132, 0.8352, 0.9607], ["O", 0.0075, 0.3358, 0.7452], ["O", 0.9641, 0.9817, 0.6423], ["O", 0.2901, 0.653, 0.7669], ["Zr", 0.876, 0.8574, 0.9382], ["Zr", 0.3845, 0.0235, 0.9361], ["Zr", 0.2291, 0.8042, 0.7183], ["Zr", 0.6724, 0.7833, 0.8787], ["Zr", 0.7222, 0.2683, 0.8793], ["O", 0.3434, 0.0937, 0.8979], ["Zr", 0.0587, 0.6197, 0.8328], ["O", 0.7837, 0.4381, 0.7569], ["O", 0.3384, 0.0365, 0.8376], ["O", 0.023, 0.786, 0.8544], ["O", 0.1981, 0.2763, 0.9023], ["O", 0.7983, 0.6882, 0.6365], ["O", 0.0103, 0.9917, 0.9634], ["O", 0.8596, 0.8928, 0.6963], ["O", 0.4443, 0.9489, 0.6401], ["O", 0.3774, 0.3576, 0.8425], ["O", 0.1904, 0.5313, 0.8268], ["O", 0.1908, 0.8729, 0.7552], ["O", 0.2804, 0.8372, 0.9098], ["O", 0.2384, 0.7499, 0.8595], ["Zr", 0.4506, 0.5049, 0.7198], ["O", 0.7682, 0.4388, 0.9113], ["Zr", 0.9995, 0.6829, 0.7708], ["O", 0.5472, 0.6616, 0.6847], ["O", 0.4688, 0.4293, 0.9106], ["O", 0.4309, 0.8652, 0.7334], ["Zr", 0.4937, 0.8013, 0.6662], ["O", 0.6923, 0.3713, 0.9618], ["Ga", 0.3041, 0.9786, 0.6568], ["O", 0.0096, 0.4908, 0.6361], ["O", 0.4912, 0.6656, 0.8023], ["Zr", 0.2086, 0.914, 0.8725], ["O", 0.4917, 0.4806, 0.6373], ["O", 0.3559, 0.1431, 0.7858], ["O", 0.6229, 0.2675, 0.8117], ["O", 0.5827, 0.3361, 0.8671], ["O", 0.8278, 0.1786, 0.6397], ["O", 0.3938, 0.0328, 0.6926], ["Zr", 0.8532, 0.3593, 0.9391], ["Zr", 0.2366, 0.1739, 0.8152], ["O", 0.3622, 0.1488, 0.9612], ["Zr", 0.8418, 0.8951, 0.7431], ["O", 0.601, 0.1348, 0.9163], ["O", 0.8114, 0.6154, 0.6853], ["O", 0.7227, 0.3025, 0.6973], ["Ga", 0.5216, 0.0857, 0.827], ["Zr", 0.6727, 0.0068, 0.9325], ["O", 0.3295, 0.637, 0.9617], ["O", 0.0244, 0.5242, 0.9579], ["O", 0.4521, 0.6579, 0.8653], ["O", 0.8784, 0.7424, 0.7506], ["Zr", 0.3246, 0.3207, 0.6605], ["Ga", 0.6363, 0.6479, 0.7836], ["O", 0.9995, 0.4545, 0.6879], ["O", 0.0525, 0.6195, 0.733], ["O", 0.1441, 0.7847, 0.8047], ["Zr", 0.8307, 0.346, 0.6591], ["O", 0.1815, 0.3525, 0.6383], ["Zr", 0.9004, 0.4171, 0.7267], ["O", 0.2746, 0.4414, 0.6888], ["Zr", 0.6973, 0.4748, 0.8345], ["Ga", 0.3562, 0.7338, 0.8879], ["O", 0.7772, 0.8255, 0.7908], ["Zr", 0.024, 0.089, 0.8891], ["Zr", 0.1543, 0.4574, 0.7775], ["O", 0.3276, 0.1524, 0.6404], ["O", 0.3441, 0.6549, 0.637], ["Zr", 0.4853, 0.8035, 0.771], ["O", 0.6886, 0.3601, 0.6377], ["O", 0.0617, 0.9996, 0.8076], ["O", 0.8766, 0.2693, 0.9034], ["O", 0.7072, 0.8694, 0.9596], ["O", 0.6872, 0.9541, 0.7504], ["O", 0.0164, 0.5189, 0.7908], ["O", 0.641, 0.1002, 0.8547], ["Zr", 0.3144, 0.4577, 0.9348], ["O", 0.518, 0.4079, 0.6854], ["O", 0.598, 0.4764, 0.795], ["Zr", 0.3707, 0.2737, 0.882], ["O", 0.8547, 0.9335, 0.8582], ["O", 0.5483, 0.8484, 0.9021], ["O", 0.2907, 0.7078, 0.6865], ["O", 0.6597, 0.8655, 0.6393], ["O", 0.0435, 0.9397, 0.9059], ["O", 0.139, 0.8478, 0.6387], ["Zr", 0.503, 0.2332, 0.7059], ["Zr", 0.3651, 0.5299, 0.8317], ["O", 0.5715, 0.1588, 0.7403], ["O", 0.7183, 0.6911, 0.9096], ["O", 0.8129, 0.1781, 0.9603], ["O", 0.6468, 0.9825, 0.689], ["O", 0.0183, 0.0705, 0.7443], ["O", 0.2171, 0.3379, 0.8005], ["O", 0.1805, 0.335, 0.9614], ["O", 0.5665, 0.665, 0.7479], ["O", 0.2735, 0.4131, 0.7433], ["O", 0.9733, 0.1895, 0.6906], ["Ga", 0.6023, 0.0187, 0.7249], ["O", 0.4968, 0.5024, 0.9612], ["Zr", 0.9016, 0.8343, 0.8265], ["Zr", 0.5882, 0.3076, 0.7715], ["Zr", 0.1784, 0.522, 0.6638], ["O", 0.4618, 0.9495, 0.796], ["O", 0.2448, 0.5793, 0.9117], ["O", 0.8164, 0.67, 0.9598], ["Zr", 0.1206, 0.2396, 0.7208], ["Ga", 0.2067, 0.6792, 0.9422], ["O", 0.1681, 0.1093, 0.8593], ["Ga", 0.6494, 0.5751, 0.6637], ["O", 0.8592, 0.4532, 0.8506], ["O", 0.1233, 0.8564, 0.6922], ["O", 0.2731, 0.2115, 0.699], ["O", 0.5125, 0.9764, 0.961]]}, "definitions": "The barrier for holes is the channel's valence edge less the insulator's, and that for electrons is the insulator's conduction edge less the channel's. By our own rule, the glass's valence edge passes over one filled level for every 20 anions, which in oxides usually puts it 0.2 to 0.7 eV under the highest, and with nitrogen can put it further. Its conduction edge passes over up to as many empty levels that are spread over fewer than ten atoms.", "run_times": ["r²SCAN and HSE06 on the channel's crystal (4 atoms): 11 s on 16 vCPUs (Intel Xeon).", "melt, quench and vibrations of the glass with PET-MAD, 6 runs (116 atoms): 1,118 to 2,377 s each on 4 vCPUs (AMD EPYC, Intel Xeon).", "r²SCAN relaxation of the glass in the DFT code, 6 runs (116 atoms): 289 to 874 s each on 16 vCPUs (AMD EPYC, Intel Xeon).", "levels of the glass in the DFT code, once with HSE06 and twice with dielectric-dependent PBE0, 6 runs (116 atoms): 383 to 644 s each on 16 vCPUs (AMD EPYC, Intel Xeon).", "melt and quench of the insulator on the channel with PET-MAD, 10 runs (293 atoms): 792 to 1,807 s each on 16 vCPUs (AMD EPYC, Intel Xeon).", "r²SCAN relaxation of the stack in the DFT code, 10 runs (383 atoms): 392 to 703 s each on 16 vCPUs (AMD EPYC, Intel Xeon)."]}